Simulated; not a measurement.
{"formula": "AlPO4", "space_group": "I-4", "property": "Bader charges", "method": {"name": "r²SCAN, with Bader's analysis of the density", "program": "our DFT code", "known_error": "In our tests on over 100 crystals, our DFT code's and VASP's mean charges of an element differed by 0.01 e in the median, and by about 0.3 e at most, in perchlorates, where our DFT code's match a calculation with all the electrons."}, "notes": ["A Bader charge is not an oxidation state: in a salt it's usually smaller, and in an alloy it also counts how the atoms share the space.", "Our own script averages the atoms' charges, and gives any maximum of the density on a bond between two like atoms of a non-metal or metalloid to those atoms.", "The remaining notes are on the crystal's structure and ground state.", "A real form can lie above another if it is made at high pressure or temperature. DFT can also misrank two forms, as r²SCAN puts rutile above anatase, and hcp Co above bcc.", "The gap in r²SCAN is typically 20 to 30% too narrow, by our tests."], "caution": "The crystal's structure or ground state is in some doubt; see the notes after the results.", "structure": {"cell": {"a": 5.003, "c": 7.388}, "sites": [["Al", "2a", 0, 0, 0], ["P", "2c", 0, 0.5, 0.25], ["O", "8g", 0.0995, 0.2696, 0.1323]], "relaxed_in": "r²SCAN", "starting_structure": "a calculated one from the Materials Project"}, "values": {"mean_charges_e": {"Al": 2.6, "P": 3.95, "O": -1.64}, "mean_basin_volumes_Å3": {"Al": 3.5, "P": 2.7, "O": 19.0}}, "ground_state": {"method": "r²SCAN", "program": "our DFT code", "energy_above_hull_meV_per_atom": 7, "magnetic_order": "none"}, "notes_on_the_results": {"notes": ["The basins leave out 11% of the cell, where the density is under 0.001 electrons per bohr³.", "The remaining notes are on the crystal's structure and ground state.", "The crystal lies 7 meV per atom above another structure of this formula, a measured one (COD 9010367) in space group P3_121."]}, "run_times": {"this_property": ["Our DFT code, r²SCAN single point with Bader charges (6 atoms, 432 k-points): 9 s on 4 vCPUs (AMD EPYC)."]}}